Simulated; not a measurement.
{"formula": "LiOsO4", "space_group": "P2/c", "property": "plasma frequency and Fermi velocity", "method": {"name": "r²SCAN", "program": "The DFT code and BoltzTraP2 26.3.1", "known_error": "In our tests on 28 metals, its plasma frequencies missed the measured ones by 13% in the median and were mostly too high, most of all in the magnets Fe and FeSn, at 1.7 and 2.6 times the measured."}, "notes": ["BoltzTraP2 interpolated the bands from 8436 irreducible k-points. The sums over the Fermi surface are at 300 K, without spin–orbit coupling. The plasma frequency is Drude's, unscreened. All electrons are taken to have one mean free path λ, which isn't calculated. Correlations that make electrons heavier are left out."], "values": {"plasma_frequency_eV": 1.98, "rms_fermi_velocity_1e5_m_per_s": 2.44, "resistivity_times_mean_free_path_1e-16_ohm_m2": 33.4, "lowest_plasma_frequency_eV": 0.78, "highest_plasma_frequency_eV": 3.17, "resistivity_times_mean_free_path_along_best_axis_1e-16_ohm_m2": 13.8, "resistivity_times_mean_free_path_along_worst_axis_1e-16_ohm_m2": 160}, "structure": {"cell": {"a": 4.743, "b": 5.557, "c": 4.95, "beta": 92.72}, "sites": [["Li", "2e", 0, 0.1652, 0.25], ["Os", "2f", 0.5, 0.6716, 0.25], ["O", "4g", 0.2396, 0.1347, 0.6156], ["O", "4g", 0.2985, 0.3915, 0.0629]], "relaxed_in": "r²SCAN", "starting_structure": "a calculated one from the Open Quantum Materials Database"}, "ground_state": {"method": "r²SCAN", "program": "dft", "energy_above_hull_meV_per_atom": 15, "magnetic_order": "none"}, "notes_on_the_results": {"notes": ["The plasma frequency is 3.17 eV at 2° from c, 1.06 along b and 0.78 at 2° from the normal to the bc plane, with a root mean square of 1.98. On their own k-mesh, these sums have 0.27 states per eV and atom at the Fermi level.", "The resistivity times λ is 13.8 × 10⁻¹⁶ Ω m² at 3° from c, 89.6 along b and 160 at 3° from the normal to the bc plane, with a harmonic mean of 33.4."]}, "run_times": {"this_property": ["r²SCAN single point with band energies, 13 runs (12 atoms, 360 k-points): from 11 s to 47 s (both of those: bands at 320 k-points) on 16 vCPUs, summing to 5.3 min.", "BoltzTraP2, band interpolation and Boltzmann transport, 4 runs (12 atoms, 4 bands): from 2 s (164 irreducible k-points) to 53 s (3,111 irreducible k-points) on 4 vCPUs (AMD EPYC), summing to 63 s.", "BoltzTraP2, band interpolation and Boltzmann transport (12 atoms, 4 bands, 8,436 irreducible k-points): 3.6 min on 32 vCPUs (AMD EPYC).", "Together these used 3.4 vCPU-hours."]}}